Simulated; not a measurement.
{"formula": "LaAl", "space_group": "Cmcm", "property": "relaxed structure and ground state", "method": {"name": "r²SCAN+D3", "program": "dft", "in_general": "The crystal is relaxed with density functional theory in a plane-wave PAW code, using r²SCAN+D3, with spin. That is r²SCAN, a meta-GGA functional, with the D3(BJ) correction for dispersion forces. DFT starts from a learned potential's guess (PET-MAD or PET-OMat) where that lies near the starting structure, and from the starting structure too where the guess goes far. A few collinear magnetic orders are tried wherever a moment survives, and the relaxation keeps the starting symmetry unless such an order lowers it. All this is at 0 K, for perfectly ordered crystals, without zero-point energy, spin–orbit coupling or a Hubbard U. D3 adds an attraction between pairs of atoms, whose strength goes by their elements and their numbers of neighbours. It is used with Becke–Johnson damping and without its three-body term. D4 has one, but its pair terms differ too, since they depend on charges and have other fitted numbers. In the binding between layers, chains or molecules, that difference outweighed the triples in about half of 38 crystals that we compared. For some elements the pairs' strength can change abruptly with the number of neighbours, which put steps of up to 75 meV per atom in the energies of their measured crystals as we scaled the cells. Such steps turned up with Cr, Mn, Fe, Co, Ni, Ge, Mo, Tc, Ru, Pd, In, Sn, W, Re, Tl and Pb, though seldom with some of them."}, "values": {"volume_Å3_per_atom": 26.04, "density_g_per_cm3": 5.29, "formation_energy_eV_per_atom": -0.461, "band_gap_eV": 0.0, "magnetic_order": "none"}, "structure": {"cell": {"a": 9.422, "b": 7.747, "c": 5.708}, "sites": [["La", "8g", 0.1771, 0.3369, 0.25], ["Al", "4a", 0, 0, 0], ["Al", "4c", 0, 0.6981, 0.25]], "relaxed_in": "r²SCAN+D3", "starting_structure": "a calculated one from the Materials Project", "before_relaxation": {"space_group": "Cmcm", "cell": {"a": 9.471, "b": 7.795, "c": 5.742}, "sites": [["La", "8g", 0.1774, 0.3357, 0.25], ["Al", "4a", 0, 0, 0], ["Al", "4c", 0, 0.6983, 0.25]]}}, "notes_on_the_results": {"notes": ["Relaxed LaAl: space group Cmcm, 8 atoms in the primitive cell, 26.04 Å³ per atom, 5.29 g/cm³", "Neighbours: La has 8 Al at 3.23 to 3.59 Å and 5 La (1 at 3.34, 2 at 3.44 and 2 at 3.81 Å). Al1 has 4 Al (2 at 2.74 and 2 at 2.85 Å) and 8 La (4 at 3.41 and 4 at 3.59 Å) [icosahedron]. Al2 has 2 Al at 2.74 Å (63° apart) and 8 La (2 at 3.23, 2 at 3.26 and 4 at 3.32 Å).", "Formation energy: −0.461 eV per atom, from double hcp La (space group P6_3/mmc) and fcc Al (space group Fm-3m).", "Magnetism: no moments. No lower state came from starting with parallel spins.", "Band gap (r²SCAN+D3): none, so it is a metal. The density of states at the Fermi level, averaged over about 0.1 eV, is 0.35 per eV per atom."]}, "run_times": {"this_calculation": ["r²SCAN+D3 single point, 5 runs (8 atoms): from 11 s (48 k-points, spin-polarised) to 25 s (448 k-points) on 4 vCPUs (Intel Xeon), summing to 84 s.", "r²SCAN+D3 relaxation (8 atoms, 180 k-points, 5 steps): 8 s on 16 vCPUs (Intel Xeon).", "r²SCAN+D3 single point with band energies (8 atoms, 200 k-points, bands at 197 k-points): 9 s on 16 vCPUs (AMD EPYC).", "s-dftd3, D3 dispersion energies at several volumes (8 atoms): 1 s on 4 vCPUs (AMD EPYC).", "Together these used 10 vCPU-minutes."]}}